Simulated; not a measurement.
{"formula": "Na3PO3Se", "space_group": "R3c", "property": "band gap", "method": {"name": "HSE06, without phonons or spin–orbit coupling, but for the values that name the coupling", "program": "dft", "known_error": "In our tests on crystals other than halides to which it gave 4 to 6 eV, HSE06 missed 14 measured band gaps by 0.4 eV on average, nearly always too narrow, and 28 edges of absorption by as much, either way."}, "notes": ["HSE06's band edges were sought on its k-mesh, at points where the ground state's bands lie at or near their edges, and where its own levels pointed to a narrower gap. So a place that symmetry doesn't fix is usually taken from those bands, and is only rough.", "Coordinates of k are in the reciprocal axes of the conventional cell."], "values": {"band_gap_eV": 4.93, "gap_type": "indirect", "valence_top_at": "near k = (0.26, 0.26, 0)", "conduction_bottom_at": "Γ", "least_direct_gap_eV": 5.0, "least_direct_gap_at": "Γ", "band_gap_with_spin_orbit_eV": 4.86}, "structure": {"cell": {"a": 8.524, "c": 11.911}, "sites": [["Na", "18b", 0.0051, 0.3224, 0], ["P", "6a", 0, 0, 0.2903], ["O", "18b", 0.1597, 0.4954, 0.4938], ["Se", "6a", 0, 0, 0.101]], "relaxed_in": "r²SCAN", "starting_structure": "a calculated one, made by putting other elements into a structure from the Materials Project or the Crystallography Open Database and relaxing it with the learned potential PET-OMat"}, "ground_state": {"method": "r²SCAN", "program": "dft", "energy_above_hull_meV_per_atom": 0, "band_gap_eV": 4.3, "magnetic_order": "none"}, "notes_on_the_results": {"notes": ["The gap with spin–orbit coupling is HSE06's, less the 0.07 eV that the coupling takes from the gap in r²SCAN on this structure."]}, "run_times": {"this_property": ["HSE06 single point with band energies (16 atoms, 3×3×3 k-mesh, bands at 4 k-points): 22 s on 16 vCPUs (AMD EPYC).", "r²SCAN+SOC single point with band energies (16 atoms, 50 k-points, with a search for the band edges over many further k-points): 34 s on 16 vCPUs (AMD EPYC).", "Together these used 15 vCPU-minutes.", "Of these, the runs added for a study of the band edges with spin–orbit coupling (methods run: r²SCAN+SOC) used 9.1 vCPU-minutes.", "A calculation may also rest on runs that weren't added for it."]}}